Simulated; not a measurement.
{"material": "amorphous Sb₂₃Te₆₆Se₁₁", "family": "selector and phase-change alloys", "design": {"base": "Te", "second": "Sb", "second_percent": 23, "third": "Se", "third_percent": 11, "fourth": null, "fourth_percent": 0}, "nominal_atomic_percent": {"Sb": 23.0, "Se": 11.0, "Te": 66.0}, "method": "One cell of this glass, which learned potentials quenched from the melt and DFT then relaxed. One cell's values scatter about the glass's. The melts were cooled under a load, which was chosen to bring six trial glasses near their measured densities. So fast a quench leaves more disorder than a real glass has, and the composition may really crystallise or unmix. VASP then calculated the cells in r²SCAN+rVV10 at one k-point, without spin. A cell counts as relaxed if no force is over 0.15 eV/Å. A learned potential proposes how the ions follow a strain or a field, and directions in which it slides are pinned. That can leave one cell's modulus a fifth too high. The moduli are Voigt's averages, an upper bound. Neighbours are counted within 0.4 Å of the sum of their covalent radii but not across four-membered rings, and their means are over the atoms. The mean bond length averages each kind of bond's median. The formation energy is from the elements' crystals and molecules, whose runs had their own cutoff and k-meshes, with no correction. The electrons' responses are plain r²SCAN's. The spectrum is of independent electrons on a finer mesh, with the empty bands raised by HSE06's shift. Tauc's line is fitted where α is 100,000 to 400,000 per cm. The index is at 1550 nm, from that spectrum alone. The index leaves out the defects' absorption, below the Tauc gap or under 0.25 eV in r²SCAN. A nearly gapless cell's index can be a fifth from the others'.", "check_against_measurements": {"summary": "Against measurements on chalcogenide films and glasses, this method's mean error, and its root-mean-square error in a change, were: density 3% low and 4% (32 cases, and 1 with no value); Young's modulus 14% low and 20% (32 cases); index 7% high and 11% (18 cases); dielectric constant κ 4% high and 24% (8 cases, and 2 with no value); Tauc gap 22% low and 29% (27 cases). Over amorphous materials of all sorts, they were 1% high and 2% for 50 bond lengths, and 1% high and 13% for 53 coordination numbers. Between like materials the Tauc gap did no better than predicting no change. There were too few cases to judge dielectric constant κ. No formation energy or thermal conductivity was compared.", "properties": {"density": {"bar": "met", "least_change_taken_as_resolved": "10%"}, "Young's modulus": {"bar": "missed, with an error in a change of 20%, against a bar of 13% and 44% for predicting no change", "least_change_taken_as_resolved": "22%"}, "refractive index": {"bar": "missed, with an error in a change of 11%, against a bar of 3.5% and 22% for predicting no change", "least_change_taken_as_resolved": "13%"}, "mean bond length": {"bar": "missed, with an error in a change of 2.7% among films, against a bar of 2% and 22% for predicting no change", "least_change_taken_as_resolved": "4%"}, "mean coordination number": {"bar": "missed, with an error in a change of 13% (15% among films), against a bar of 10% and 69% for predicting no change", "least_change_taken_as_resolved": "17%"}}, "failed": {"Tauc gap, between like materials": "an error in a change of 29%, against a bar of 9% and 24% for predicting no change"}}, "atoms_in_the_cell": {"Sb": 24, "Se": 11, "Te": 68}, "density_g_per_cm3": 5.762, "youngs_modulus_gpa": 20.369, "mean_coordination": 2.505, "mean_bond_length_angstrom": 2.842, "formation_energy_ev_per_atom": 0.02, "bulk_modulus_gpa": 18.903, "shear_modulus_gpa": 7.713, "failures": [], "structure_from_the_learned_potential": {"cubic_cell_side_angstrom": 15.154, "positions_angstrom": {"Sb": [[0.414, 12.518, 5.599], [1.77, 1.898, 8.836], [3.338, 10.164, 3.555], [12.596, 14.053, 2.819], [14.19, 10.788, 9.791], [14.607, 4.345, 11.068], [6.265, 7.174, 5.478], [12.926, 0.076, 6.793], [14.99, 7.937, 0.24], [11.308, 7.713, 1.09], [2.01, 1.042, 12.813], [9.568, 12.304, 11.309], [3.768, 9.605, 7.479], [5.603, 0.21, 10.093], [2.38, 12.856, 9.887], [0.412, 12.039, 1.293], [8.618, 4.482, 2.676], [6.373, 12.089, 1.411], [12.208, 7.356, 9.659], [9.713, 0.616, 4.182], [10.694, 14.537, 14.224], [5.987, 2.904, 5.035], [3.624, 11.073, 14.169], [8.636, 9.142, 9.886]], "Se": [[8.39, 13.682, 13.108], [12.782, 8.444, 14.21], [0.665, 10.174, 14.413], [10.887, 9.054, 11.184], [0.331, 14.978, 6.884], [14.486, 8.319, 10.552], [6.342, 9.186, 7.184], [6.248, 11.066, 14.216], [0.877, 10.952, 7.983], [12.435, 1.407, 4.511], [0.903, 11.496, 11.569]], "Te": [[3.275, 7.734, 5.135], [6.626, 12.87, 9.082], [2.918, 8.906, 11.804], [5.665, 4.825, 7.243], [6.922, 12.153, 5.024], [12.339, 9.861, 3.026], [9.017, 3.201, 5.28], [12.289, 7.279, 4.985], [12.238, 9.467, 7.277], [0.895, 4.206, 0.099], [3.849, 0.237, 7.857], [11.723, 3.705, 2.124], [7.871, 5.028, 14.745], [12.17, 12.764, 12.404], [3.238, 0.58, 2.727], [9.361, 1.815, 10.726], [11.012, 14.154, 9.734], [2.895, 2.316, 4.941], [7.251, 3.554, 11.389], [14.508, 2.612, 13.262], [3.654, 12.057, 5.797], [12.107, 5.358, 11.722], [5.757, 4.829, 3.057], [4.763, 11.009, 10.113], [13.462, 5.856, 2.716], [5.538, 6.522, 9.901], [5.017, 5.268, 13.91], [14.82, 5.597, 7.768], [0.874, 3.952, 3.814], [9.207, 9.239, 14.912], [13.369, 0.522, 0.448], [0.407, 10.008, 3.625], [1.172, 6.271, 13.438], [3.338, 12.749, 1.341], [2.801, 4.835, 7.354], [6.427, 9.674, 2.958], [0.215, 14.35, 3.235], [9.388, 1.333, 1.465], [6.762, 1.483, 13.192], [6.688, 14.91, 4.733], [10.945, 5.0, 14.915], [9.228, 7.103, 3.478], [5.974, 0.82, 2.146], [13.32, 2.094, 9.702], [7.659, 1.447, 8.125], [3.172, 3.007, 11.069], [9.291, 12.082, 1.384], [5.811, 7.759, 1.035], [14.915, 7.76, 5.902], [8.993, 7.044, 13.115], [15.004, 13.934, 14.188], [8.764, 6.333, 9.378], [12.6, 12.624, 5.675], [5.513, 7.876, 12.41], [4.72, 2.462, 14.767], [3.894, 13.941, 12.179], [13.417, 3.747, 6.148], [12.653, 11.745, 0.983], [2.73, 7.029, 9.481], [9.334, 14.507, 7.446], [11.466, 3.448, 8.108], [9.027, 6.513, 6.53], [2.281, 5.732, 2.305], [9.692, 10.471, 7.622], [3.247, 8.691, 0.648], [10.954, 1.932, 13.054], [9.512, 11.431, 4.08], [0.462, 0.02, 10.629]]}}, "structure_relaxed_by_dft": {"cubic_cell_side_angstrom": 15.316, "positions_angstrom": {"Sb": [[0.488, 12.543, 5.783], [1.783, 1.841, 9.03], [3.387, 10.125, 3.781], [12.799, 14.085, 2.995], [14.251, 10.851, 9.71], [14.691, 4.298, 11.189], [6.301, 7.268, 5.695], [13.083, 15.233, 6.966], [15.156, 8.099, 0.137], [11.415, 7.899, 0.876], [2.109, 0.946, 13.0], [9.503, 12.509, 11.277], [3.907, 9.745, 7.733], [5.801, 0.18, 10.155], [2.431, 13.045, 10.017], [0.567, 12.271, 1.433], [8.752, 4.5, 2.675], [6.413, 12.055, 1.573], [12.245, 7.441, 9.776], [9.797, 0.632, 4.328], [10.711, 14.65, 14.301], [6.148, 3.058, 5.317], [3.596, 11.151, 14.41], [8.699, 9.178, 9.904]], "Se": [[8.404, 13.968, 13.085], [12.976, 8.643, 14.234], [0.658, 10.394, 14.62], [10.94, 9.146, 11.27], [0.331, 15.025, 7.057], [14.545, 8.458, 10.65], [6.453, 9.282, 7.378], [6.258, 11.13, 14.476], [0.884, 10.956, 8.027], [12.57, 1.287, 4.694], [0.929, 11.503, 11.585]], "Te": [[3.275, 7.776, 5.318], [6.875, 13.054, 9.149], [2.793, 9.36, 11.878], [5.696, 4.951, 7.448], [7.222, 12.414, 4.876], [12.441, 9.841, 3.132], [9.172, 3.293, 5.325], [12.532, 7.045, 4.695], [12.357, 9.482, 7.385], [0.655, 4.317, 15.308], [3.899, 0.198, 8.018], [11.827, 3.563, 1.944], [7.945, 5.128, 14.857], [12.205, 13.076, 12.361], [3.305, 0.652, 2.895], [9.492, 1.958, 10.852], [11.079, 14.337, 9.824], [2.919, 2.506, 5.104], [7.32, 3.721, 11.334], [14.476, 2.561, 13.433], [3.841, 12.06, 5.962], [12.206, 5.397, 11.827], [5.979, 4.99, 3.272], [4.918, 11.209, 10.23], [13.676, 5.831, 2.429], [5.208, 6.578, 10.176], [5.063, 5.543, 14.111], [15.013, 5.548, 7.848], [1.0, 4.123, 3.779], [9.237, 9.366, 14.949], [13.353, 0.443, 0.595], [0.331, 10.003, 3.799], [1.082, 6.349, 13.469], [3.342, 13.217, 1.142], [2.607, 4.885, 7.573], [6.525, 9.604, 3.13], [0.263, 14.453, 3.358], [9.614, 1.339, 1.521], [6.828, 1.734, 13.289], [6.763, 15.201, 4.848], [11.028, 5.071, 15.002], [9.559, 7.149, 3.35], [6.008, 0.913, 2.249], [13.483, 2.022, 9.786], [7.806, 1.603, 8.369], [3.136, 2.964, 11.258], [9.236, 12.211, 1.123], [5.796, 7.777, 1.109], [15.075, 7.806, 5.885], [9.089, 7.108, 13.205], [15.015, 13.98, 14.531], [9.077, 6.441, 9.189], [12.852, 12.578, 5.825], [5.43, 7.954, 12.602], [4.77, 2.463, 14.979], [3.911, 14.015, 12.333], [13.655, 3.649, 6.195], [12.891, 11.76, 1.155], [2.487, 7.137, 9.711], [9.422, 14.851, 7.419], [11.732, 3.441, 8.189], [9.199, 6.772, 6.385], [2.544, 5.457, 1.976], [9.805, 10.544, 7.699], [3.232, 8.805, 0.737], [11.187, 1.955, 13.252], [9.774, 11.97, 3.841], [0.477, 15.236, 10.853]]}}, "run_times": ["melt and quench on a learned NEP in LAMMPS, and an anneal on PET-MAD-S 1.6, 6 runs (97 to 103 atoms): 935 to 1,227 s each on 4 vCPUs (AMD EPYC).", "r²SCAN+rVV10 relaxation in VASP, 5 runs (97 to 103 atoms): 1,178 to 3,192 s each on 16 vCPUs (AMD EPYC).", "a step, with no result, 3 runs: 117 to 181 s each on 16 vCPUs (AMD EPYC).", "r²SCAN+rVV10 elastic constants in VASP, 5 runs (97 to 103 atoms): 1,056 to 1,933 s each on 16 vCPUs (AMD EPYC).", "HSE06 levels in VASP, 3 runs (97 to 103 atoms): 197 to 362 s each on 16 vCPUs (AMD EPYC, Intel Xeon).", "r²SCAN optical spectrum in VASP, 3 runs (97 to 103 atoms): 723 to 786 s each on 16 vCPUs (AMD EPYC)."]}